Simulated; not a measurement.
{"formula": "Lu2O3", "space_group": "Ia-3", "property": "relaxed structure and ground state", "method": {"name": "r²SCAN+D3", "program": "dft", "in_general": "The crystal is relaxed with density functional theory in a plane-wave PAW code, using r²SCAN+D3, with spin. That is r²SCAN, a meta-GGA functional, with the D3(BJ) correction for dispersion forces. DFT starts from a learned potential's guess (PET-MAD or PET-OMat) where that lies near the starting structure, and from the starting structure too where the guess goes far. A few collinear magnetic orders are tried wherever a moment survives, and the relaxation keeps the starting symmetry unless such an order lowers it. All this is at 0 K, for perfectly ordered crystals, without zero-point energy, spin–orbit coupling or a Hubbard U. D3 adds an attraction between pairs of atoms, whose strength goes by their elements and their numbers of neighbours. It is used with Becke–Johnson damping and without its three-body term. D4 has one, but its pair terms differ too, since they depend on charges and have other fitted numbers. In the binding between layers, chains or molecules, that difference outweighed the triples in about half of 38 crystals that we compared. For some elements the pairs' strength can change abruptly with the number of neighbours, which put steps of up to 75 meV per atom in the energies of their measured crystals as we scaled the cells. Such steps turned up with Cr, Mn, Fe, Co, Ni, Ge, Mo, Tc, Ru, Pd, In, Sn, W, Re, Tl and Pb, though seldom with some of them."}, "structure": {"cell": {"a": 10.332}, "sites": [["Lu", "8a", 0, 0, 0], ["Lu", "24d", 0.2831, 0, 0.25], ["O", "48e", 0.0974, 0.1419, 0.6298]], "relaxed_in": "r²SCAN+D3", "starting_structure": "a published one from the Crystallography Open Database, whose coordinates are uncertain", "before_relaxation": {"space_group": "Ia-3", "cell": {"a": 10.396}, "sites": [["Lu", "8a", 0, 0, 0], ["Lu", "24d", 0.28, 0, 0.25], ["O", "48e", 0.105, 0.135, 0.63]]}}, "values": {"volume_Å3_per_atom": 13.78, "density_g_per_cm3": 9.59, "formation_energy_eV_per_atom": -3.901, "band_gap_eV": 4.11, "least_direct_gap_eV": 4.11, "magnetic_order": "none"}, "measured": ["Measured at an unlisted temperature: a = 10.396 Å (Bommer, Zeitschrift für anorganische und allgemeine Chemie 241, 273, 1939; COD 1537844). Cells that old were often given in kX units, and so may be 0.2% too short. The relaxed volume is 1.8% smaller. Only the cell is compared, since that entry's coordinates are uncertain."], "notes_on_the_results": {"notes": ["Relaxed Lu₂O₃: space group Ia-3, 40 atoms in the primitive cell, 13.78 Å³ per atom, 9.59 g/cm³", "Neighbours: Lu1 has 6 O at 2.23 Å [LuO₆ octahedron, angles 80 to 100°]. Lu2 has 6 O (2 at 2.18, 2 at 2.21 and 2 at 2.28 Å). O has 4 Lu at 2.18 to 2.28 Å. The shortest Lu–Lu distance is 3.42 Å.", "Formation energy: −3.901 eV per atom, from hcp Lu (space group P6_3/mmc, ferromagnetic in r²SCAN+D3, unlike the real metal; the moments lower it by about 25 meV per atom) and O₂ molecules.", "Magnetism: no moments survive from a start with parallel spins.", "Band gap (r²SCAN+D3): 4.11 eV, direct, at Γ."]}, "run_times": {"this_calculation": ["The learned potential PET-MAD, first guess at the structure, which DFT may not use (40 atoms): 10 s on 4 vCPUs (Intel Xeon).", "r²SCAN+D3 single point (40 atoms, 3×3×3 k-mesh, spin-polarised): 38 s on 4 vCPUs (AMD EPYC).", "r²SCAN+D3 single point (40 atoms, 5×5×5 k-mesh): 11 s on 16 vCPUs (AMD EPYC).", "r²SCAN+D3 relaxation (40 atoms, 3×3×3 k-mesh, 4 steps): 9 s on 16 vCPUs (AMD EPYC).", "r²SCAN+D3 single point with band energies (40 atoms, 3×3×3 k-mesh, bands at 25 k-points): 15 s on 16 vCPUs (AMD EPYC).", "r²SCAN+D3 single point with band energies (40 atoms, 3×3×3 k-mesh, bands at 2 k-points): 19 s on 4 vCPUs (AMD EPYC).", "s-dftd3, D3 dispersion energies at several volumes (40 atoms): 1 s on 4 vCPUs (Intel Xeon).", "Together these used 14 vCPU-minutes."]}}